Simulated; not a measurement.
{"formula": "Ba2La3Si7", "space_group": "P-62m", "property": "electric field gradients and quadrupole couplings", "method": {"name": "r²SCAN", "program": "dft", "known_error": "In our tests on 74 crystals, 83 quadrupole couplings of various elements lay typically 10% from the measured ones, and within 25% four times in five, though small ones can be far off."}, "notes": ["The gradients are for atoms at rest. Vzz is the tensor's principal value of largest size. A coupling is the size of eQVzz/h, for the isotope's tabulated quadrupole moment Q (Stone, IAEA, INDC(NDS)-0833, 2021). A site's number counts its element's sites in the structure's order."], "caution": "Some of these results are doubtful; see the notes after them.", "structure": {"cell": {"a": 9.318, "c": 4.158}, "sites": [["Ba", "2c", "1/3", "2/3", 0], ["La", "3g", 0.253, 0, 0.5], ["Si", "1a", 0, 0, 0], ["Si", "3f", 0.7383, 0, 0], ["Si", "3g", 0.5978, 0, 0.5]], "relaxed_in": "r²SCAN", "starting_structure": "a calculated one, made by putting other elements into a structure from the Materials Project or the Crystallography Open Database and relaxing it with the learned potential PET-OMat"}, "values": {"sites": {"Ba": {"Vzz_1e21_V_per_m2": -1.17, "asymmetry": 0.0, "isotope": "137Ba", "quadrupole_coupling_size_MHz": 6.66, "highest_NQR_line_MHz": 3.33}, "La": {"Vzz_1e21_V_per_m2": -2.01, "asymmetry": 0.43, "Vzz_axis": "along c", "isotope": "139La", "quadrupole_coupling_size_MHz": 10.0, "highest_NQR_line_MHz": 2.11}, "Si1": {"Vzz_1e21_V_per_m2": -4.47, "asymmetry": 0.0}, "Si2": {"Vzz_1e21_V_per_m2": -3.8, "asymmetry": 0.31}, "Si3": {"Vzz_1e21_V_per_m2": 3.83, "asymmetry": 0.76}}}, "ground_state": {"method": "r²SCAN", "program": "dft", "energy_above_hull_meV_per_atom": 14, "magnetic_order": "none"}, "notes_on_the_results": {"notes": ["At La, a coarser mesh of k-points changes the gradient by 6%.", "At Ba, Si1, Si2 and Si3, a coarser mesh of k-points may change the gradient by up to a quarter, or by 0.04 × 10²¹ V/m² where it is small."]}, "run_times": {"this_property": ["r²SCAN single point with electric field gradients (12 atoms, 735 k-points): 14 s on 16 vCPUs (AMD EPYC).", "r²SCAN single point with electric field gradients (12 atoms, 324 k-points): 27 s on 4 vCPUs (AMD EPYC).", "Together these used 5.5 vCPU-minutes."]}}